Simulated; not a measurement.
{"formula": "Ag4Zn15Al", "space_group": "P4/mmm", "property": "electric field gradients and quadrupole couplings", "method": {"name": "r²SCAN", "program": "dft", "known_error": "In our tests on 74 crystals, 83 quadrupole couplings of various elements lay typically 10% from the measured ones, and within 25% four times in five, though small ones can be far off."}, "caution": "Some of these results are doubtful; see the notes after them.", "values": {"sites": null}, "structure": {"cell": {"a": 3.878, "c": 19.729}, "sites": [["Ag", "2g", 0, 0, 0.1999], ["Ag", "2g", 0, 0, 0.4009], ["Zn", "1c", 0.5, 0.5, 0], ["Zn", "2e", 0, 0.5, 0.5], ["Zn", "2h", 0.5, 0.5, 0.2012], ["Zn", "2h", 0.5, 0.5, 0.3998], ["Zn", "4i", 0, 0.5, 0.0981], ["Zn", "4i", 0, 0.5, 0.3005], ["Al", "1a", 0, 0, 0]], "relaxed_in": "r²SCAN", "starting_structure": "a calculated one from the Alexandria database"}, "ground_state": {"method": "r²SCAN", "program": "dft", "energy_above_hull_meV_per_atom": 50, "magnetic_order": "none"}, "notes_on_the_results": {"notes": ["The gradients are for atoms at rest. Vzz is the tensor's principal value of largest size, in 10²¹ V/m², and η its asymmetry. C_Q is the size of eQVzz/h, for ²⁷Al, which has spin 5/2 and Q = +146.6 mb (Stone, IAEA, INDC(NDS)-0833, 2021). A site's number counts its element's sites in the structure's order. None is given as a value, since a gradient at Al didn't settle.", "The gradient at Al didn't settle, since its Vzz of about +0.10 changes by 0.06 on a coarser mesh of k-points.", "Vzz at other sites: Ag1 −0.63, Ag2 −0.28, Zn1 +0.24, Zn2 +0.51, Zn3 +0.34, Zn4 +0.11, Zn5 +0.53 (with η = 0.86, so of unsure sign), Zn6 −0.39. Vzz at Zn1, Zn3 and Zn5 is unsure, since it changes much with the k-points.", "At another element's site that isn't called unsure, a coarser mesh of k-points may change the gradient by up to a quarter, or by 0.04 × 10²¹ V/m² where it is small."]}, "run_times": {"this_property": ["r²SCAN single point with electric field gradients, 2 runs (20 atoms): 21 s (324 k-points) and 40 s (676 k-points) on 16 vCPUs (Intel Xeon)."]}}